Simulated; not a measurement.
{"step": "NiCl2* + Si(CH3)3* → NiCl* + SiCl(CH3)3*", "face": "Ni(111)", "about": "Part of a network of reactions for the thermal atomic layer deposition of Ni on itself. The slab was cut from the crystal at rev-vdW-DF2's lattice (a = 3.497 Å), and is 6.1 Å thick, with its lowest 50% of atoms held. It's a magnet in rev-vdW-DF2, with up to 0.7 μB on an atom, and the learned potentials that proposed its structures take no spin. In rev-vdW-DF2's tests of this slab with Cl, CO and an adatom, a finer k-mesh than the energies' moved an energy of adsorption by up to 0.01 eV (0.8%), a wider cell (where the site was the same) by 0.007 eV (0.4%), and more held layers by 0.01 eV (0.6%), where the percentages are of those energies' mean size. r²SCAN+rVV10 makes the clean slab a stronger magnet than rev-vdW-DF2 does (0.81 μB an atom against 0.65), and can stand apart on it: counted from CH₄ and H₂, it puts a C atom 0.48 eV higher, against at most 0.13 on the pure metals without spin.", "method": "Plane-wave PAW DFT in our DFT code. rev-vdW-DF2 made the structures and vibrations, from starts that learned potentials proposed, and r²SCAN+rVV10, optB88-vdW and RPBE are single points on those structures. optB88-vdW is close kin to rev-vdW-DF2, so their agreement shows little, and RPBE has no dispersion, so it binds large fragments too weakly. A star marks what is adsorbed. Each fragment is alone in its cell on a clean face, where a film that grows is crowded and rough. Energies are electronic, with no zero-point energy unless they say so. The slab is Ni64, with its lowest 32 atoms held, in a cell of 0.85 nm² by 25 Å, with a dipole correction. Its k-mesh is 2×2 shifted for structures and 3×3 shifted for energies, which are extrapolated from a Gaussian smearing of 0.2 eV. Each energy had a search for lower electronic states. rev-vdW-DF2's also tested for a magnet, and the other methods have spin only where it found one. Wavenumbers are with the slab held still, so by the reduced mass the stretch of a bond to one of its atoms is too low, by up to about half where that atom is much the lighter. Reactants and products are each at their lowest found, and apart, from runs that aren't among those timed here. For a metal complex that any cycle doses, a whole silane, H2, O2, O3 and N2O, that is only among the forms in which it lands from the gas. Atoms count as bonded within 1.22 times the sum of their covalent radii plus 0.1 Å, and hollows of different stacking aren't told apart.", "search": "The learned potential PET-MAD began 36 scans and 80 guesses with the bonds half made, and refined the lowest, which it also tried at 24 other places. Another learned potential climbed from 32 copies of the lowest tops. DFT tried 2 of the lowest paths, and a lower one may exist. Moves between sites and conformers are taken to be faster than the step. One calculator jumped between all these structures, which is the likely cause of any warning on its trajectory's energy.", "known_errors": ["Against 15 barriers of small molecules on Ru, Rh, Ir and NiAl, derived from measurements (three are those of functionals that match molecular beams, one of them RPBE), the mean absolute error was 0.41 eV (46% of the mean size) in rev-vdW-DF2, 0.50 (55%) in r²SCAN+rVV10, 0.35 (39%) in optB88-vdW and 0.16 (18%) in RPBE. On average rev-vdW-DF2 put the 7 from the gas 0.56 eV (77%) too low, the 5 splittings on the surface 0.29 eV (31%) too low and the 3 recombinations 0.28 eV (22%) too high. In rev-vdW-DF2, 29 differences between them of over 0.2 eV (0.87 on average) were 58% off, and 86% had the right sign. So rev-vdW-DF2 missed our pass mark (0.2 eV and 25%, with differences under 50% off and 85% right in sign). RPBE met it. Trends between faces are barely tested. No measured case had a halogen, a precursor or a large ligand, or was on Mo or a silicide.", "In all 26 whole reactions that were checked against tabulated enthalpies (of metal halides, carbonyls and RuO₄), all four methods put the way from the gaseous precursor to the film too far uphill, by a mean 1.6 to 1.9 eV a molecule (47% to 57% of the mean size). Their spread doesn't show this error, and how it's shared among the steps is unknown.", "A random 162 steps were searched again on PET-MAD alone, about three times as hard and from another seed. In rev-vdW-DF2 its top was over 0.1 eV lower (about 14% of a typical barrier) in 24, and that much higher in 11. Only 10 of the lower ones were converged saddles that lead to the products, and those were at most 0.5 eV lower.", "As a test of the program alone, VASP made r²SCAN+rVV10 single points on the same structures for 1099 steps of smaller fragments without spin. Its barriers differed from our DFT code's by a mean 0.004 eV (0.6% of their mean size), and by at most 0.03."], "outcome": "On the lowest proposed path DFT couldn't converge this step's saddle, so the barrier is only an estimate, which may be too high or too low. The top is no stationary point: DFT relaxed it with its reacting coordinates held where PET-MAD's path was highest, and with springs on any other bond within the adsorbate that was about to part. Its distances from the slab were held too, as a first relaxation slid away from that point or was otherwise unsound. ", "reaction_energy_eV": {"rev-vdW-DF2": 0.88, "r²SCAN+rVV10": 0.98, "optB88-vdW": 0.76, "RPBE": 0.3, "range": "0.68 eV, 93% of their mean size (0.22 eV without RPBE)", "signs": "agree"}, "in_rev-vdW-DF2": {"apart": {"NiCl2*": "Ni to 3 Ni; Cl to 2 Ni; Cl to 1 Ni", "Si(CH3)3*": "Si to 3 Ni", "NiCl*": "Ni to 3 Ni; Cl to 1 Ni", "SiCl(CH3)3*": "Cl to 1 Ni"}, "at_the_top": {"bonds_to_the_slab_Å": {"Ni1–Ni(s)": [2.24, 2.35, 2.44], "Cl2–Ni(s)": [2.25], "Cl3–Ni(s)": [2.24]}, "own_bonds_Å": {"Ni1–Cl2": 2.21, "Ni1–Cl3": 2.27, "Cl3–Si8": 2.51, "C4–Si8": 1.89, "Si8–C9": 1.88, "Si8–C13": 1.88}, "bader_charge_e": -0.25, "bader_charges_e": {"Ni1": 0.33, "Cl2": -0.5, "Cl3": -0.54, "C4": -0.72, "Si8": 2.44, "C9": -0.74, "C13": -0.7}, "work_function_eV": {"clean": 5.33, "with_it": 4.3}, "d_band_centre_of_the_bonded_atoms_when_clean_eV": -1.46, "moment_of_the_cell_μB": {"clean": 41.45, "with_it": 41.53}, "largest_move_of_a_slab_atom_Å": 0.19}}, "notes": ["SiCl(CH3)3* is taken as it lands from the gas, with no full bond from its Si to the slab. A form with one may be much lower, and may be the one in which it lands on another face."], "run_times": ["a search for a fragment's poses with the learned potential PET-MAD (67 atoms): 439 s on 16 vCPUs (AMD EPYC).", "a search for a step's saddles with the learned potential PET-MAD (80 atoms): 4,337 s on 16 vCPUs (AMD EPYC).", "rev-vdW-DF2 search for a saddle and its ends in our DFT code, with the learned potential PET-MAD choosing the steps (80 atoms): 3,947 s on 16 vCPUs (AMD EPYC).", "rev-vdW-DF2 relaxation of a slab in our DFT code (64 atoms): 78 s on 16 vCPUs (AMD EPYC).", "rev-vdW-DF2 single point on a slab in our DFT code, with a search for lower electronic states, 3 runs (64 to 80 atoms): 123 to 237 s each on 16 vCPUs (AMD EPYC).", "r²SCAN+rVV10 single point on a slab in our DFT code, with a search for lower electronic states, 2 runs (64 to 80 atoms): 809 to 859 s each on 16 vCPUs (AMD EPYC, Intel Xeon).", "optB88-vdW single point on a slab in our DFT code, with a search for lower electronic states, 2 runs (64 to 80 atoms): 279 to 463 s each on 16 vCPUs (Intel Xeon).", "RPBE single point on a slab in our DFT code, with a search for lower electronic states, 2 runs (64 to 80 atoms): 187 to 454 s each on 16 vCPUs (Intel Xeon).", "searches for saddles and their ends with a learned potential, and not DFT (80 atoms): 16 s on one shared H100.", "rev-vdW-DF2 relaxation of a held top in our DFT code, with the learned potential PET-MAD choosing the steps (80 atoms): 175 s on 16 vCPUs (Intel Xeon).", "rev-vdW-DF2 force constants of an adsorbate by finite differences in our DFT code, 3 runs (80 atoms): 941 to 1,734 s each on 16 vCPUs (AMD EPYC, Intel Xeon)."]}